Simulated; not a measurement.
{"formula": "Y7NBr12", "space_group": "R-3", "property": "electric field gradients and quadrupole couplings", "method": {"name": "r²SCAN+rVV10", "program": "dft", "known_error": "In our tests on 74 crystals, 83 quadrupole couplings of various elements lay typically 10% from the measured ones, and within 25% four times in five, though small ones can be far off."}, "notes": ["The gradients are for atoms at rest. Vzz is the tensor's principal value of largest size. A coupling is the size of eQVzz/h, for the isotope's tabulated quadrupole moment Q (Stone, IAEA, INDC(NDS)-0833, 2021). A site's number counts its element's sites in the structure's order."], "caution": "Some of these results are doubtful; see the notes after them.", "structure": {"cell": {"a": 14.153, "c": 9.484}, "sites": [["Y", "3a", 0, 0, 0], ["Y", "18f", 0.0439, 0.1568, 0.3541], ["N", "3b", 0, 0, 0.5], ["Br", "18f", 0.0203, 0.5868, 0.1654], ["Br", "18f", 0.053, 0.1887, 0.8376]], "relaxed_in": "r²SCAN+rVV10", "starting_structure": "a calculated one from the Alexandria database"}, "values": {"sites": {"Y1": {"Vzz_1e21_V_per_m2": -1.25, "asymmetry": 0.0}, "Y2": {"Vzz_1e21_V_per_m2": -2.38, "asymmetry": 0.86}, "N": {"Vzz_1e21_V_per_m2": -0.04, "asymmetry": 0.0, "isotope": "14N", "quadrupole_coupling_size_MHz": 0.021, "highest_NQR_line_MHz": 0.016}, "Br1": {"Vzz_1e21_V_per_m2": -13.1, "asymmetry": 0.96, "Vzz_axis": "at 89° to its shortest bond (to Y)", "isotope": "79Br", "quadrupole_coupling_size_MHz": 97.8, "highest_NQR_line_MHz": 56.0}, "Br2": {"Vzz_1e21_V_per_m2": -3.37, "asymmetry": 0.63, "Vzz_axis": "at right angles to c", "isotope": "79Br", "quadrupole_coupling_size_MHz": 25.2, "highest_NQR_line_MHz": 13.4}}}, "ground_state": {"method": "r²SCAN+rVV10", "program": "dft", "energy_above_hull_meV_per_atom": 34, "magnetic_order": "none"}, "notes_on_the_results": {"notes": ["By Löwdin's projections, Br1's p orbital along the axis of Vzz holds 1.88 electrons, and the two across it 1.76 each on average; Br2's p orbital along the axis of Vzz holds 1.79 electrons, and the two across it 1.76 each on average. These counts move charge from anions to cations, so they compare only between sites with like neighbours, and to about 0.03 electron. In our tests an imbalance of under 0.2 electron followed the gradient poorly.", "At Y1, Y2 and N, a coarser mesh of k-points may change the gradient by up to a quarter, or by 0.04 × 10²¹ V/m² where it is small.", "Where the asymmetry is near 1, Vzz's sign and axis say little."]}, "run_times": {"this_property": ["r²SCAN+rVV10 single point with electric field gradients, 2 runs (20 atoms): 25 s (200 k-points) and 27 s (400 k-points) on 16 vCPUs (Intel Xeon).", "r²SCAN+rVV10 single point (20 atoms, 200 k-points): 38 s on 16 vCPUs (Intel Xeon).", "Together these used 24 vCPU-minutes."]}}